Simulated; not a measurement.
{"formula": "Y2AgIn", "space_group": "Fm-3m", "property": "Bader charges", "method": {"name": "r²SCAN, with Bader's analysis of the density", "program": "our DFT code", "known_error": "In our tests on over 100 crystals, our DFT code's and VASP's mean charges of an element differed by 0.01 e in the median, and by about 0.3 e at most, in perchlorates, where our DFT code's match a calculation with all the electrons."}, "notes": ["A Bader charge is not an oxidation state: in a salt it's usually smaller, and in an alloy it also counts how the atoms share the space.", "Our own script averages the atoms' charges, and gives any maximum of the density on a bond between two like atoms of a non-metal or metalloid to those atoms.", "Electrons between the atoms, as in an electride, count as an atom's unless the density has a maximum there."], "caution": "The crystal's structure or ground state is in some doubt; see the notes after the results.", "values": {"mean_charges_e": {"Y": 1.56, "Ag": -1.35, "In": -1.76}, "mean_basin_volumes_Å3": {"Y": 17.8, "Ag": 30.1, "In": 36.0}}, "structure": {"cell": {"a": 7.409}, "sites": [["Y", "8c", 0.25, 0.25, 0.25], ["Ag", "4a", 0, 0, 0], ["In", "4b", 0.5, 0.5, 0.5]], "relaxed_in": "r²SCAN", "starting_structure": "a calculated one from the Open Quantum Materials Database"}, "ground_state": {"method": "r²SCAN", "program": "our DFT code", "energy_above_hull_meV_per_atom": 0, "magnetic_order": "none"}, "notes_on_the_results": {"notes": ["The remaining notes are on the crystal's structure and ground state.", "Learned potentials relaxed some other structures of this formula and put them higher, and DFT didn't calculate them, so one may still be lower."]}, "run_times": {"this_property": ["Our DFT code, r²SCAN single point with Bader charges (4 atoms, 13×13×13 k-mesh): 10 s on 4 vCPUs (AMD EPYC)."]}}